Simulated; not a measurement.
{"formula": "La2YCo2B2N3", "space_group": "I4/mmm", "property": "optical response and colour of a metal", "method": {"name": "r²SCAN", "program": "dft", "known_error": "In our tests on 21 metals, its reflectance near 633 nm missed the measured one by 4 percentage points in the median, but by 19 to 28 in copper, TiN and AuAl₂, and in an earlier test by 38 in VN."}, "notes": ["The spectrum is that of independent particles, without local fields or spin–orbit coupling. The free electrons' damping isn't calculated, but taken as 0.1 eV. The transitions between bands are smeared by 0.1 eV, and their lifetimes, which would smooth peaks and dips, are left out.", "A reflectance is a flat surface's at normal incidence, and the colour is that of its mirror reflection in daylight. They and ε are means over polarisations. The film is free-standing and has that mean ε, and the sunlight is AM1.5G. The sphere is far smaller than the wavelength, and a value for a range is a mean over photon energy.", "r²SCAN misplaces the f levels of La, so the transitions from or to them are unreliable.", "The lowest plasmon is taken as the first energy at which ε₁ rises through zero with an ε₂ under 2, or under 5 if that zero is sharp. The strongest peak of energy loss can lie far higher. Over 8 eV ε₁ often grazes zero, so the plasmon can be many eV wide, and another zero could have counted. Its energy hasn't been tested against measurement.", "The remaining notes are on the crystal's structure and ground state.", "r²SCAN puts the magnetic metals Cr, Fe and Co too low in energy beside many of their compounds, so this crystal's energy above the hull may be too high."], "structure": {"cell": {"a": 3.671, "c": 19.58}, "sites": [["La", "4e", 0, 0, 0.3708], ["Y", "2a", 0, 0, 0], ["Co", "4d", 0, 0.5, 0.25], ["B", "4e", 0, 0, 0.1983], ["N", "2b", 0, 0, 0.5], ["N", "4e", 0, 0, 0.1216]], "relaxed_in": "r²SCAN", "starting_structure": "a calculated one from the Open Quantum Materials Database"}, "values": {"unscreened_plasma_energy_of_free_electrons_eV": 2.68, "least_unscreened_plasma_energy_over_polarisations_eV": 2.13, "polarisation_of_plasmon_and_onset": "across c", "lowest_plasmon_eV": 12.93, "interband_onset_eV": null, "reflectance_percent": {"450 nm": 36, "550 nm": 40, "633 nm": 41, "650 nm": 41}, "permittivity_at_633_nm": {"ε1": 7.4, "ε2": 12}, "interband_ε2": {"0.5 eV": 6.7, "0.75 eV": 6.8, "1 eV": 8.8, "1.25 eV": 11, "1.5 eV": 13, "2 eV": 12, "3 eV": 8.8, "5 eV": 5.8}, "colour_CIELAB": {"L*": 69, "a*": 0, "b*": 5, "C*": 5}, "sunlight_absorbed_by_an_opaque_piece_percent": 60, "daylight_through_a_10_nm_film_percent": 34, "width_of_hyperbolic_range_eV": 0.0, "absorption_of_a_small_sphere_in_water_um2_per_um3": {"400 to 700 nm": 17, "700 to 1350 nm": 5.5}, "mean_interband_ε2_from_800_to_2500_nm": 9.3}, "ground_state": {"method": "r²SCAN", "program": "dft", "energy_above_hull_meV_per_atom": 52, "magnetic_order": "none"}, "notes_on_the_results": {"notes": ["The free electrons' plasma energy is 2.68 eV (2.9 across c and 2.1 along c). The plasmon is given for light polarised across c, where the crystal conducts best. That polarisation's ε₁ first rises through zero at 0.72 eV, but with an ε₂ of 11 that is too damped to count as a plasmon. The lowest zero that is sharp, or has little loss, is the plasmon at 12.93 eV.", "Up to 8 eV, the mean ε₂ of the transitions between bands has a local peak of 13 at 1.7 eV. For light polarised across c, the ε₂ of the transitions between bands is already over 1 at 0.3 eV, the lowest energy that is looked at, so no onset is given. A clear window, in which it stays under 1 just above the plasmon, is looked for only where the plasmon lies under 5 eV.", "At 633 nm, depending on the polarisation, it reflects 39% across c and 46% along c, a contrast of 7 points.", "Between 0.5 and 5 eV, a small sphere of it in water absorbs with its most prominent peak at 4.16 eV, where its cross-section for each volume is 39 μm² per μm³ and ε is −1.1 + 6.1i for the polarisation that absorbs most. The sphere's plasmon needs ε₁ near −3.5 and a small ε₂.", "From 3.60 eV to 4.27 eV, ε₁ is negative for one polarisation and positive for another, and that is the widest of several such stretches. But to count as hyperbolic it has to be larger in size than ε₂ in both, and no such range is 0.05 eV wide. Within that stretch it comes nearest at 4.04 eV, where ε is 3.9 + 4.8i across c and −1.9 + 7.5i along c."]}, "run_times": {"this_property": ["r²SCAN single point with independent-particle optics (10 atoms, 576 k-points, 127 bands, k·p interpolation between the k-points): 82 s on 4 vCPUs (AMD EPYC)."]}}